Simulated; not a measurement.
{"formula": "TaSe4", "space_group": "P4/mcc", "property": "phonon-limited electrical resistivity", "method": {"name": "An attempt at harmonic phonons and their coupling to the electrons by linear response in r²SCAN, without spin–orbit coupling", "program": "dft", "known_error": "In our tests, several metals that have been made had an imaginary phonon in PBEsol, and of the 48 that didn't, three had one in r²SCAN."}, "structure": {"cell": {"a": 5.968, "c": 6.433}, "sites": [["Ta", "2a", 0, 0, 0.25], ["Se", "8m", 0.1338, 0.3333, 0]], "relaxed_in": "r²SCAN", "starting_structure": "a calculated one, made by putting other elements into a structure from the Materials Project or the Crystallography Open Database and relaxing it with the learned potential PET-OMat"}, "values": {"resistivity_300K_microohm_cm": null}, "ground_state": {"method": "r²SCAN", "program": "dft", "energy_above_hull_meV_per_atom": 46, "magnetic_order": "none"}, "notes_on_the_results": {"notes": ["No value is given. In r²SCAN it has an imaginary harmonic phonon, of 3.9i meV at q = (0.25, 0.25, 0.5) in the reciprocal axes of the cell that is given. The crystal may distort, or be held by its atoms' own motion, or the functional may be wrong. A mode this small can also come from too few k-points. Over the two modes of that frequency, Ta has 64% of the atoms' mean square displacement and Se 36%. That displacement is 75% along c and 25% in the plane of a and b. Of the mean square motion between Ta and its nearest neighbours (Se), 15% is along the bonds and the rest across them. Spin–orbit coupling is left out, which may matter with Ta."]}, "run_times": {"this_property": ["r²SCAN single point, 2 runs (10 atoms): 8 s (36 k-points) and 21 s (360 k-points) on 4 vCPUs (Intel Xeon).", "r²SCAN relaxation (10 atoms, 192 k-points, 2 steps): 4 s on 16 vCPUs (AMD EPYC).", "r²SCAN DFPT electron–phonon coupling with its ground state, Boltzmann resistivity and Eliashberg equations, stopped early after an imaginary phonon (10 atoms, 216 k-points, 8-point q-mesh): 88 s on 60 vCPUs (Intel Xeon).", "Together these used 91 vCPU-minutes."]}}